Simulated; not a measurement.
{"formula": "C4H7AgN2O3", "space_group": "C222_1", "property": "spin–orbit splittings at the band edges", "method": {"name": "r²SCAN with spin–orbit coupling", "program": "dft", "known_error": "In our tests on 11 semiconductors with no atom heavier than tellurium, r²SCAN's split-off energies were typically 5% under the measured ones (in Carrier and Wei, arXiv:cond-mat/0403409), while its gaps are usually too narrow, and its spin splittings have had only one test against measurement (Sakano et al., arXiv:1205.3005)."}, "notes": ["The bands, and so the gap, were made self-consistent with spin–orbit coupling, with no atom moved.", "Coordinates of k are in the reciprocal axes of the conventional cell.", "The remaining notes are on the crystal's structure and ground state.", "r²SCAN+rVV10 puts Cu's and Ag's filled d levels too high, so such a compound's gap is typically 0.6 to 1.1 eV too narrow, and can close."], "structure": {"cell": {"a": 7.411, "b": 7.745, "c": 21.034}, "sites": [["Ag", "8c", 0.1105, 0.038, 0.4276], ["C", "8c", 0.0059, 0.4245, 0.5746], ["C", "8c", 0.1918, 0.4244, 0.7036], ["C", "8c", 0.195, 0.4975, 0.5868], ["C", "8c", 0.2211, 0.4367, 0.3459], ["O", "8c", 0.0136, 0.2946, 0.9592], ["O", "8c", 0.1214, 0.5148, 0.9012], ["O", "8c", 0.1294, 0.2814, 0.6884], ["N", "8c", 0.162, 0.1242, 0.0695], ["N", "8c", 0.233, 0.4667, 0.7633], ["H", "8c", 0.1232, 0.3339, 0.3365], ["H", "8c", 0.144, 0.1197, 0.8407], ["H", "8c", 0.1698, 0.2309, 0.098], ["H", "8c", 0.1807, 0.1735, 0.025], ["H", "8c", 0.2048, 0.3892, 0.4442], ["H", "8c", 0.19, 0.39, 0.7991], ["H", "8c", 0.2162, 0.0852, 0.7247]], "relaxed_in": "r²SCAN+rVV10", "starting_structure": "a measured one from the Crystallography Open Database"}, "values": {"r²SCAN_gap_without_the_coupling_eV": 3.85, "r²SCAN_gap_with_the_coupling_eV": 3.84, "valence_top_at": "Γ", "conduction_bottom_at": "near k = (0.21, 0.02, 0)", "valence_spin_splitting_meV": 0, "valence_spin_splitting_coefficient_α_eV_Å": "under 0.05", "conduction_spin_splitting_meV": 2}, "ground_state": {"method": "r²SCAN+rVV10", "program": "dft", "energy_above_hull_meV_per_atom": 153, "magnetic_order": "none"}, "notes_on_the_results": {"notes": ["Without the coupling, neither edge is a threefold level that lies clear of the other bands, so no split-off energy is given.", "Spins at the valence edge: the band's two branches lie within 1 meV of each other. Near Γ they have no splitting that is linear in k, or one with a coefficient under 0.05 eV Å. The fit gives about 0.030, which is too small to be resolved here.", "Spins at the conduction edge: the band's two branches lie 2.0 meV apart. The edge lies 0.177 Å⁻¹ from Γ, where time reversal makes them meet, and 11 meV lower than the band there. That is more than the splitting, so the edge has been moved by something else, and no linear coefficient describes it.", "The remaining notes are on the crystal's structure and ground state.", "Its volume ends 6% smaller than in the measured structure from which it began. The calculation leaves out thermal and zero-point expansion."]}, "run_times": {"this_property": ["r²SCAN single point, 2 runs (68 atoms): 12 s (18 k-points) and 23 s (64 k-points) on 16 vCPUs (AMD EPYC).", "r²SCAN single point with band energies, 2 runs (68 atoms, 18 k-points): 23 s (bands at 17 k-points) and 38 s (bands at 49 k-points) on 16 vCPUs (AMD EPYC).", "r²SCAN+SOC single point with band energies (68 atoms, 18 k-points, with a search for the band edges over many further k-points): 2.9 min on 16 vCPUs (AMD EPYC).", "Together these used 71 vCPU-minutes."]}}